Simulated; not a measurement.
{"formula": "MoFe2B", "space_group": "Cmcm", "property": "magnetic ground state among collinear orders", "method": {"name": "r²SCAN", "program": "dft", "known_error": "On metals of V to Ni other than oxides and halides in our tests, it told rightly whether a magnet has a net moment or is an antiferromagnet in 82 of 96, made strong magnets' net moments 14% too large on average, and gave moments to 13 of 22 that have no magnetic order. Its competing phases and elements may have used any of our builds. Put on one zero, their energies agreed within 0.13 meV per atom in nine of ten, but about one magnetic run in fifty ended in another state."}, "notes": ["The moments are spins alone, and a site's is that within a sphere whose radius is about 0.4 of its atom's shortest bond.", "r²SCAN puts the magnetic metals Cr, Fe and Co too low in energy beside many of their compounds, so one that has been made can seem unstable, most of all where that element is among its competing phases.", "Plain r²SCAN's moments in the antiferromagnetic metals that we tested were about right where the measured ones are large, but 1 to 2 μB too high where those are about 2 μB or less. Plain r²SCAN also gives moments, small or large, to many metals that have no magnetic order."], "caution": "Some of these results are doubtful; see the notes after them.", "structure": {"cell": {"a": 3.027, "b": 8.513, "c": 6.64}, "sites": [["Mo", "4c", 0, 0.0575, 0.25], ["Fe", "8f", 0, 0.3532, 0.0532], ["B", "4c", 0, 0.7683, 0.25]], "relaxed_in": "r²SCAN", "starting_structure": "a calculated one from the Alexandria database"}, "values": {"magnetic_order": "antiferromagnetic", "kind_of_order_is_decided_in_this_method": true, "net_moment_μB_per_formula_unit": 0.0, "site_moments_μB": {"Fe": [2.17, -2.17], "B": [0.1, -0.1]}, "list_of_orders": [{"order": "the ground state's order (spins opposed in none of the Fe–Fe pairs at 2.42 Å, none at 2.55 Å and all at 2.64 Å)", "energy_meV_per_magnetic_atom": -39}, {"order": "spins opposed in none of the Fe–Fe pairs at 2.42 Å, all at 2.55 Å and all at 2.64 Å", "energy_meV_per_magnetic_atom": -11.3}, {"order": "spins opposed in none of the Fe–Fe pairs at 2.42 Å, all at 2.55 Å and none at 2.64 Å", "energy_meV_per_magnetic_atom": -6.5}, {"order": "parallel spins", "energy_meV_per_magnetic_atom": 0}, {"order": "spins opposed in all of the Fe–Fe pairs at 2.42 Å, all at 2.55 Å and all at 2.64 Å", "energy_meV_per_magnetic_atom": 123}]}, "ground_state": {"method": "r²SCAN", "program": "dft", "energy_above_hull_meV_per_atom": 93}, "notes_on_the_results": {"notes": ["By their coarse meshes of k-points, the list's energies can be several meV off.", "Spins are parallel out to 2.42 Å, and opposed in all of the Fe–Fe pairs at 2.60 Å and in none at 2.61 Å. The spins form (010) layers 1.8 to 2.5 Å apart, two up and two down.", "This is the lowest state found from 19 collinear starts. The list's distances and energies, per Fe, are from rougher runs with fewer k-points, on the structure relaxed from parallel spins. With the two compared states relaxed and with the full k-points, this state lies 53 meV per Fe below parallel spins. The list leaves out further states, from +69 up."]}}